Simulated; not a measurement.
{"formula": "PbBi4S7", "space_group": "Cm", "property": "band gap", "method": {"name": "HSE06, without phonons or spin–orbit coupling, but for the values that name the coupling", "program": "dft", "known_error": "In our tests on 56 compounds of Tl, Pb or Bi, HSE06 without spin–orbit coupling missed the measured gap by 0.5 eV on average, and was usually too wide."}, "notes": ["The change that spin–orbit coupling makes to the gap is from HSE06 made self-consistent with it.", "The gap with the coupling is the one to compare with measurement.", "In our tests on 16 gaps under 4 eV, HSE06 with the coupling was 0.2 eV narrower than measured on average, and it can be 1 eV narrower in an ionic crystal.", "Coordinates of k are in the reciprocal axes of the conventional cell.", "The remaining notes are on the crystal's structure and ground state.", "The ground state's two gaps alone don't show whether spin–orbit coupling has inverted the bands."], "caution": "Some of these results are doubtful; see the notes after them.", "values": {"band_gap_eV": 1.49, "gap_type": "direct", "valence_top_at": "zone-boundary point k = (1, 0, 0)", "conduction_bottom_at": "zone-boundary point k = (1, 0, 0)", "least_direct_gap_eV": 1.49, "band_gap_with_spin_orbit_eV": 0.76, "gap_type_with_spin_orbit": "indirect", "least_direct_gap_with_spin_orbit_eV": 0.83}, "structure": {"cell": {"a": 13.306, "b": 4.003, "c": 12.08, "beta": 105.25}, "sites": [["Pb", "2a", 0, 0, 0], ["Bi", "2a", 0.222, 0, 0.7751], ["Bi", "2a", 0.3345, 0, 0.2129], ["Bi", "2a", 0.4632, 0, 0.6362], ["Bi", "2a", 0.6427, 0, 0.3686], ["S", "2a", 0.0735, 0, 0.5596], ["S", "2a", 0.2888, 0, 0.4284], ["S", "2a", 0.3529, 0, 0.9938], ["S", "2a", 0.6077, 0, 0.8425], ["S", "2a", 0.6843, 0, 0.1635], ["S", "2a", 0.8628, 0, 0.7359], ["S", "2a", 0.9948, 0, 0.2465]], "relaxed_in": "r²SCAN+rVV10", "starting_structure": "a calculated one from the Materials Project"}, "ground_state": {"method": "r²SCAN+rVV10", "program": "dft", "energy_above_hull_meV_per_atom": 8, "band_gap_eV": 1.18, "band_gap_with_spin_orbit_eV": 0.52, "magnetic_order": "none"}, "notes_on_the_results": {"notes": ["In so narrow a gap the coupling may have inverted the bands, which this calculation doesn't check.", "The remaining notes are on the crystal's structure and ground state.", "Learned potentials relaxed some other structures of this formula and put them higher, and DFT didn't calculate them, so one may still be lower."]}, "run_times": {"this_property": ["HSE06 single point with band energies, 3 runs (12 atoms, bands at 6 k-points): from 29 s (16 k-points) to 60 s (60 k-points) on 16 vCPUs (Intel Xeon), summing to 2.1 min.", "HSE06+SOC single point with band energies (12 atoms, 36 k-points, bands at 2 k-points): 3.9 min on 32 vCPUs (Intel Xeon).", "Together these used 2.7 vCPU-hours."]}}